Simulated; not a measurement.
{"formula": "NiCo2Se6", "space_group": "C2/m", "property": "magnetic ground state among collinear orders", "method": {"name": "r²SCAN+rVV10", "program": "dft", "known_error": "On metals of V to Ni other than oxides and halides in our tests, it told rightly whether a magnet has a net moment or is an antiferromagnet in 82 of 96, made strong magnets' net moments 14% too large on average, and gave moments to 13 of 22 that have no magnetic order. Its competing phases and elements may have used any of our builds. Put on one zero, their energies agreed within 0.13 meV per atom in nine of ten, but about one magnetic run in fifty ended in another state."}, "structure": {"cell": {"a": 10.471, "b": 3.603, "c": 10.296, "beta": 118.76}, "sites": [["Ni", "2a", 0, 0, 0], ["Co", "4i", 0.335, 0, 0.6667], ["Se", "4i", 0.1097, 0, 0.4476], ["Se", "4i", 0.2232, 0, 0.2233], ["Se", "4i", 0.4409, 0, 0.1126]], "relaxed_in": "r²SCAN+rVV10", "starting_structure": "a calculated one from the Alexandria database"}, "values": {"magnetic_order": "none", "kind_of_order_is_decided_in_this_method": true, "net_moment_μB_per_formula_unit": 0.0}, "ground_state": {"method": "r²SCAN+rVV10", "program": "dft", "energy_above_hull_meV_per_atom": 58}, "notes_on_the_results": {"notes": ["No lower state came from starting with parallel or opposed spins."]}}